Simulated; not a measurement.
{"formula": "MgCr2O4", "space_group": "Cmcm", "property": "the elastic constants, and the bulk, shear and Young's moduli", "method": {"name": "small strains, starting from the crystal as relaxed in PBE+D3", "program": "our DFT code", "run_in": "PBE+D3", "as_run": ["Our DFT code strained the relaxed crystal, in PBE+D3."], "in_general": "The cell is strained slightly along each independent direction, its atoms are relaxed, and the elastic constants are read from the stresses, in the ground state's own method and magnetic order. The moduli are Hill's means for a dense polycrystal at 0 K. They say how a perfect crystal gives at first, and nothing of when it yields or breaks. Our DFT code, VASP or ABINIT gives the forces and stresses, and our own scripts fit the constants to them. Outside our DFT code they also relax the atoms, and they correct VASP's stress for its cutoff."}, "notes": ["Our DFT code strained the relaxed crystal, in PBE+D3."], "structure": {"cell": {"a": 2.807, "b": 9.546, "c": 9.701}, "sites": [["Mg", "4c", 0, 0.1128, 0.25], ["Cr", "8f", 0, 0.3666, 0.0723], ["O", "4a", 0, 0, 0], ["O", "4c", 0, 0.4604, 0.25], ["O", "8f", 0, 0.2731, 0.615]], "relaxed_in": "PBE+D3", "starting_structure": "a calculated one from the Materials Project"}, "values": {"bulk_modulus_in_GPa": 193, "shear_modulus_in_GPa": 100, "Young's_modulus_in_GPa": 255}, "notes_on_the_results": {"notes": ["Elastic constants in GPa (atoms relaxed under strains of about 1%, x along a and y in the plane of a and b, averaged over magnetic domains): C₁₁ = 347, C₁₂ = 117, C₁₃ = 74.7, C₂₂ = 360, C₂₃ = 144, C₃₃ = 370, C₄₄ = 120, C₅₅ = 47.3, C₆₆ = 121.", "A polycrystal, by Hill's mean: bulk modulus 193 GPa, shear modulus 99.6 GPa, Young's modulus 255 GPa, Poisson's ratio 0.28."]}, "run_times": {"this_calculation": ["Our DFT code, PBE+D3 relaxation in a fixed cell for the elastic constants, 9 runs (28 atoms, 90 k-points, spin-polarised): from 12 s (2 steps) to 44 s (5 steps) on 16 vCPUs, summing to 3.4 min."]}}